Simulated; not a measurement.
{"formula": "TiCuZn2", "space_group": "P4/mmm", "property": "plasma frequency and Fermi velocity", "method": {"name": "r²SCAN", "program": "The DFT code and BoltzTraP2 26.3.1", "known_error": "In our tests on 28 metals, its plasma frequencies missed the measured ones by 13% in the median and were mostly too high, most of all in the magnets Fe and FeSn, at 1.7 and 2.6 times the measured."}, "notes": ["BoltzTraP2 interpolated the bands from 1156 irreducible k-points. The sums over the Fermi surface are at 300 K, without spin–orbit coupling. The plasma frequency is Drude's, unscreened. All electrons are taken to have one mean free path λ, which isn't calculated. Correlations that make electrons heavier are left out.", "These are the figures of the magnetic order that is given, and can change much with that order.", "The remaining notes are on the crystal's structure and ground state.", "r²SCAN can give a metal moments that are too large, or that the real one lacks, and can choose the wrong order."], "caution": "The crystal's structure or ground state is in some doubt; see the notes after the results.", "values": {"plasma_frequency_eV": 5.38, "rms_fermi_velocity_1e5_m_per_s": 6.38, "resistivity_times_mean_free_path_1e-16_ohm_m2": 11.5, "lowest_plasma_frequency_eV": 4.16, "highest_plasma_frequency_eV": 5.9, "resistivity_times_mean_free_path_along_best_axis_1e-16_ohm_m2": 9.72, "resistivity_times_mean_free_path_along_worst_axis_1e-16_ohm_m2": 18.4}, "structure": {"cell": {"a": 2.829, "c": 6.951}, "sites": [["Ti", "1a", 0, 0, 0], ["Cu", "1b", 0, 0, 0.5], ["Zn", "2h", 0.5, 0.5, 0.2771]], "relaxed_in": "r²SCAN", "starting_structure": "a calculated one from the Alexandria database"}, "ground_state": {"method": "r²SCAN", "program": "dft", "energy_above_hull_meV_per_atom": 35, "magnetic_order": "antiferromagnetic", "kind_of_order_is_decided_in_this_method": false}, "notes_on_the_results": {"notes": ["The plasma frequency is 5.90 eV in the ab plane and 4.16 along c, with a root mean square of 5.38. On their own k-mesh, these sums have 0.38 states per eV and atom at the Fermi level.", "The resistivity times λ is 9.72 × 10⁻¹⁶ Ω m² in the ab plane and 18.4 along c, with a harmonic mean of 11.5.", "The remaining notes are on the crystal's structure and ground state.", "The magnetic order is undecided, since the lowest states are too close to rank with confidence."]}, "run_times": {"this_property": ["r²SCAN single point with band energies, 8 runs (8 atoms, 1,944 k-points, spin-polarised): from 21 s (bands at 84 k-points) to 43 s (bands at 320 k-points) on 16 vCPUs (AMD EPYC), summing to 4.1 min.", "BoltzTraP2, band interpolation and Boltzmann transport, 4 runs (8 atoms, 10 bands): from 10 s (459 irreducible k-points) to 21 s (1,156 irreducible k-points) on 4 vCPUs (AMD EPYC), summing to 57 s.", "Together these used 69 vCPU-minutes."]}}